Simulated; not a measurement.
{"formula": "Ag2VF6", "space_group": "P4_2/mnm", "property": "band gap", "method": {"name": "HSE06, without phonons or spin–orbit coupling", "program": "dft", "known_error": "In our tests on 44 magnetic insulators of 3d metals, HSE06 missed the measured gap, mostly an edge of absorption, by 0.7 eV on average, and was usually too wide."}, "notes": ["HSE06's band edges were sought on its k-mesh, at points where the ground state's bands lie at or near their edges, and where its own levels pointed to a narrower gap. So a place that symmetry doesn't fix is usually taken from those bands, and is only rough.", "Excitations within a partly filled d shell can absorb light far below this gap.", "Coordinates of k are in the reciprocal axes of the conventional cell.", "The remaining notes are on the crystal's structure and ground state.", "r²SCAN+U can choose the wrong magnetic order, or give one to a crystal that really has none.", "A U can give moments to a compound with one d electron that really has none, as it does the metal SrVO₃, and VO₂, whose ions really pair."], "caution": "The crystal's structure or ground state is in some doubt; see the notes after the results.", "structure": {"cell": {"a": 5.137, "c": 10.299}, "sites": [["Ag", "4e", 0, 0, 0.3385], ["V", "2a", 0, 0, 0], ["F", "4f", 0.2487, 0.2487, 0], ["F", "8j", 0.3218, 0.3218, 0.3678]], "relaxed_in": "r²SCAN+U (U = 1 eV on V)", "starting_structure": "a calculated one from the Open Quantum Materials Database"}, "values": {"band_gap_eV": 2.88, "gap_type": "indirect, but nearly direct", "valence_top_at": "near k = (0.25, 0.25, 0.5)", "conduction_bottom_at": "near k = (0.4, 0.4, 0)", "least_direct_gap_eV": 2.9, "least_direct_gap_at": "near k = (0.33, 0.33, 0.5)", "sizes_of_the_largest_moments_within_atomic_spheres_μB": {"V": 0.78}}, "ground_state": {"method": "r²SCAN+U", "program": "dft", "energy_above_hull_meV_per_atom": 8, "band_gap_eV": 1.21, "magnetic_order": "antiferromagnetic", "kind_of_order_is_decided_in_this_method": false}, "notes_on_the_results": {"notes": ["The remaining notes are on the crystal's structure and ground state.", "The crystal lies 8 meV per atom above another structure of this formula, one from our own calculations in space group P-1.", "The magnetic order is undecided, since the lowest states are too close to rank with confidence.", "The gap depends on the order: in r²SCAN+U and on the same k-points, another state, with a net moment of 1.0 μB per formula unit, has a gap that is 0.08 eV narrower."]}, "run_times": {"this_property": ["HSE06 single point with band energies (18 atoms, 32 k-points, bands at 4 k-points, spin-polarised): 58 s on 16 vCPUs (AMD EPYC)."]}}